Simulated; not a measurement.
{"formula": "K3Y2AcSe6", "space_group": "C2/m", "property": "Bader charges", "method": {"name": "r²SCAN+rVV10, with Bader's analysis of the density", "program": "our DFT code", "known_error": "In our tests on over 100 crystals, our DFT code's and VASP's mean charges of an element differed by 0.01 e in the median, and by about 0.3 e at most, in perchlorates, where our DFT code's match a calculation with all the electrons."}, "notes": ["A Bader charge is not an oxidation state: in a salt it's usually smaller, and in an alloy it also counts how the atoms share the space.", "Our own script averages the atoms' charges, and gives any maximum of the density on a bond between two like atoms of a non-metal or metalloid to those atoms.", "The values leave out spin–orbit coupling.", "The remaining notes are on the crystal's structure and ground state.", "The gap in r²SCAN+rVV10 is typically 20 to 30% too narrow, by our tests.", "With spin–orbit coupling a gap in r²SCAN+rVV10 is usually too narrow, so it needn't be nearer the real one than the gap without."], "structure": {"cell": {"a": 7.458, "b": 12.923, "c": 7.97, "beta": 108.29}, "sites": [["K", "2a", 0, 0, 0], ["K", "4g", 0, 0.3367, 0], ["Y", "4h", 0, 0.167, 0.5], ["Ac", "2d", 0, 0.5, 0.5], ["Se", "4i", 0.2186, 0, 0.7117], ["Se", "8j", 0.2472, 0.3238, 0.7121]], "relaxed_in": "r²SCAN+rVV10", "starting_structure": "a calculated one from the Alexandria database"}, "values": {"mean_charges_e": {"K": 0.8, "Y": 1.98, "Ac": 1.99, "Se": -1.39}, "mean_basin_volumes_Å3": {"K": 21.6, "Y": 15.6, "Ac": 25.4, "Se": 40.5}}, "ground_state": {"method": "r²SCAN+rVV10", "program": "our DFT code", "energy_above_hull_meV_per_atom": 15, "magnetic_order": "none"}, "run_times": {"this_property": ["Our DFT code, r²SCAN+rVV10 single point with Bader charges (12 atoms, 108 k-points): 22 s on 16 vCPUs (Intel Xeon)."]}}